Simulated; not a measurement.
{"formula": "Hf2CP", "space_group": "P6_3/mmc", "property": "relaxed structure and formation energy", "method": {"name": "r²SCAN", "program": "dft", "known_error": "On compounds other than oxides and halides in our tests, it missed measured formation enthalpies by 0.06 eV per atom and volumes by 1.6% on average. Its competing phases and elements may have used any of our builds. Put on one zero, their energies agreed within 0.13 meV per atom in nine of ten, but about one magnetic run in fifty ended in another state."}, "notes": ["A learned potential took the relaxation's first steps, and DFT finished it. No distortion of lower symmetry was looked for, except any that an order of spins or orbitals brings, so the crystal may be unstable against one.", "The values with spin–orbit coupling rest on a further run, with no atom moved. All the others leave it out.", "The hull is built from a list of measured and predicted phases of these elements, in the same method. Most of those were relaxed by a learned potential and then loosely by DFT, which in a few left the potential's cell as it was.", "In our tests the cohesive energies of 22 transition metals missed by 0.4 eV per atom on average, and a compound carries its elements' errors in proportion.", "The states at the Fermi level are averaged over about 0.1 eV.", "Our list of phases has no other structure of this formula, so none was compared."], "values": {"formation_energy_eV_per_atom": -1.237, "energy_above_hull_meV_per_atom": 25, "cohesive_energy_eV_per_atom": 7.17, "band_gap_eV": 0.0, "states_at_fermi_level_per_eV_per_atom": 0.37, "unenhanced_sommerfeld_coefficient_mJ_per_K2_per_mol_of_atoms": 0.88, "density_g_per_cm3": 10.95, "volume_Å3_per_atom": 15.17, "magnetic_order": "none", "formation_energy_with_spin_orbit_eV_per_atom": -1.236, "band_gap_with_spin_orbit_eV": 0.0, "states_at_fermi_level_with_spin_orbit_per_eV_per_atom": 0.38, "dimensions_of_bonding": 3, "is_polar": false, "nearest_neighbours_Å": {"Hf–C": 2.34, "Hf–P": 2.63}, "neighbours": {"Hf": "3 C at 2.34 Å, 3 P at 2.63 Å and 10 Hf (3 at 3.19, 6 at 3.42 and 1 at 3.48 Å) [HfC₃P₃ octahedron, angles 81 to 94°]", "C": "6 Hf at 2.34 Å", "P": "6 Hf at 2.63 Å"}, "lowest_mixture_of_other_formulas": [{"formula": "Hf4C3P", "space_group": "P6_3/mmc", "share_of_atoms": 0.667, "formation_energy_eV_per_atom": -1.174, "structure_is_from": "OQMD"}, {"formula": "HfP", "space_group": "P6_3/mmc", "share_of_atoms": 0.333, "formation_energy_eV_per_atom": -1.437, "structure_is_from": "the Materials Project"}], "energy_above_that_mixture_meV_per_atom": 25}, "structure": {"cell": {"a": 3.422, "c": 11.964}, "sites": [["Hf", "4f", "1/3", "2/3", 0.6046], ["C", "2a", 0, 0, 0], ["P", "2c", "1/3", "2/3", 0.25]], "relaxed_in": "r²SCAN", "before_relaxation": {"source": "a calculated one, made by putting other elements into a structure from the Materials Project or the Crystallography Open Database and relaxing it with the learned potential PET-OMat", "space_group": "P6_3/mmc", "cell": {"a": 3.417, "c": 12.003}, "sites": [["Hf", "4f", "1/3", "2/3", 0.6043], ["C", "2a", 0, 0, 0], ["P", "2c", "1/3", "2/3", 0.25]]}}, "notes_on_the_results": {"notes": ["Through its 3 C and 3 P, Hf shares a face with 1 Hf, edges with 9 Hf, and corners with 9 Hf (Hf–C/P–Hf 136 to 180°).", "The formation energy is relative to hcp Hf, graphite and black P (measured enthalpies usually start from red P or else from white P, which lies higher).", "The relaxed crystal is itself among the listed phases, one from Alexandria.", "No lower state came from starting with parallel spins."]}, "run_times": {"relaxation_and_ground_state": ["The learned potential PET-MAD, first guess at the structure, which DFT may not use (8 atoms): 9 s on 4 vCPUs (Intel Xeon).", "r²SCAN single point, 5 runs (8 atoms): from 5 s (300 k-points, light settings) to 23 s (300 k-points, spin-polarised, light settings) on 4 vCPUs, summing to 58 s.", "r²SCAN relaxation, 2 runs (8 atoms): 11 s (363 k-points, 6 steps) and 18 s (1,125 k-points, 4 steps) on 4 vCPUs (Intel Xeon 6975P-C).", "r²SCAN single point with band energies (8 atoms, 576 k-points, bands at 180 k-points): 18 s on 4 vCPUs (Intel Xeon 6975P-C).", "r²SCAN single point with density of states (8 atoms, 243 k-points, 1,944-point k-mesh for the density of states): 8 s on 4 vCPUs (Intel Xeon 6975P-C).", "r²SCAN+SOC single point with density of states (8 atoms, 243 k-points, 1,944-point k-mesh for the density of states): 16 s on 16 vCPUs (AMD EPYC).", "Together these used 12 vCPU-minutes."]}}